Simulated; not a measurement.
{"formula": "Hg2CdTe2S", "space_group": "Cmc2_1", "property": "phonon spectrum", "method": {"name": "harmonic phonons by finite displacements in r²SCAN+rVV10", "program": "The DFT code for the forces and phonopy 4.13 for the dynamical matrices, with our own scripts for the force constants, their interpolation and the sums", "known_error": "In our tests of r²SCAN on insulators without moments, the highest optical frequency at Γ, without any longitudinal shift, was typically 1.3% from the measured one (91 crystals) and the entropy at 298 K 1.2% (62), with nine in ten within about 6 and 4%, but one soft polar mode was 30% too low. Those tests had phonopy's usual interpolation, and not this one, which hasn't been tested against measurement. It's least sure for the softest sound waves, which it can make too stiff or too soft, and so for the displacements, above all in layers, chains or molecules."}, "notes": ["The force constants are from frozen waves at 6 distinct wavevectors, on a superlattice that is at least 14 Å across. The softest waves were calculated again with more k-points.", "The band gap in r²SCAN+rVV10 is too small for Born charges, so the LO–TO splitting is left out near Γ, and the top of each band of modes may be too low. So may the highest frequency, and any gap between the bands may be too wide or not be real.", "The sums over the modes are given whether or not the crystal survives to each temperature, and leave out anharmonicity and thermal expansion.", "An instability between the calculated wavevectors could be missed, as could a weak one to a uniform strain.", "The Debye temperature is that of a Debye spectrum with the same mean frequency, and can lie far from the usual one, which rests on the sound waves.", "Wavevectors q are in the reciprocal axes of the conventional cell.", "The values leave out spin–orbit coupling.", "The remaining notes are on the crystal's structure and ground state.", "The ground state's two gaps alone don't show whether spin–orbit coupling has inverted the bands.", "With spin–orbit coupling a gap in r²SCAN+rVV10 is usually too narrow, unless the bands are inverted, so it needn't be nearer the real one than the gap without."], "caution": "Some of these results are doubtful; see the notes after them.", "values": {"has_imaginary_modes": false, "highest_frequency_cm-1": 276, "optical_frequencies_at_gamma_cm-1": [17, 20, 24, 28, 30, 34, 36, 38, 40, 49, 86, 86, 90, 95, 114, 115, 119, 120, 127, 129, 130, 132, 137, 140, 142, 146, 146, 236, 239, 243, 249, 273, 273], "frequencies_at_zone_boundary_cm-1": {"q = (1, 0, 0)": [14, 18, 21, 22, 26, 27, 29, 30, 32, 36, 44, 49, 60, 70, 87, 87, 100, 114, 115, 118, 128, 128, 129, 130, 137, 138, 141, 144, 144, 150, 238, 244, 250, 252, 273, 273], "q = (0, 0, 1/2)": [16, 16, 19, 19, 21, 21, 27, 27, 37, 37, 38, 38, 74, 74, 91, 91, 106, 106, 122, 122, 123, 123, 129, 129, 135, 135, 140, 140, 147, 147, 237, 237, 249, 249, 275, 275], "q = (1/2, 1/2, 0)": [16, 20, 21, 22, 23, 26, 30, 32, 32, 33, 42, 52, 62, 71, 86, 91, 92, 114, 120, 122, 125, 127, 131, 132, 134, 137, 142, 143, 144, 150, 238, 240, 245, 257, 273, 274], "q = (1, 0, 1/2)": [19, 19, 20, 20, 24, 24, 32, 32, 35, 35, 41, 41, 83, 83, 84, 84, 103, 103, 122, 122, 128, 128, 128, 128, 136, 136, 141, 141, 147, 147, 240, 240, 249, 249, 274, 274], "q = (1/2, 1/2, 1/2)": [20, 20, 22, 22, 25, 25, 29, 29, 35, 35, 42, 42, 81, 81, 88, 88, 102, 102, 125, 125, 127, 127, 129, 129, 134, 134, 142, 142, 147, 147, 238, 238, 252, 252, 274, 274]}, "dispersion_cm-1": {"(ζ, 0, 0)": {"ζ = 0": [0, 0, 0, 17, 20, 24, 28, 30, 34, 36, 38, 40, 49, 86, 86, 90, 95, 114, 115, 119, 120, 127, 129, 130, 132, 137, 140, 142, 146, 146, 236, 239, 243, 249, 273, 273], "ζ = 1/2*": [14, 17, 17, 23, 24, 28, 29, 32, 33, 36, 37, 40, 49, 82, 86, 88, 98, 114, 115, 120, 125, 127, 130, 132, 134, 135, 140, 144, 145, 147, 236, 243, 245, 250, 273, 273], "ζ = 1": [14, 18, 21, 22, 26, 27, 29, 30, 32, 36, 44, 49, 60, 70, 87, 87, 100, 114, 115, 118, 128, 128, 129, 130, 137, 138, 141, 144, 144, 150, 238, 244, 250, 252, 273, 273]}, "(0, ζ, 0)": {"ζ = 0": [0, 0, 0, 17, 20, 24, 28, 30, 34, 36, 38, 40, 49, 86, 86, 90, 95, 114, 115, 119, 120, 127, 129, 130, 132, 137, 140, 142, 146, 146, 236, 239, 243, 249, 273, 273], "ζ = 1/2*": [17, 21, 21, 21, 24, 25, 28, 32, 32, 32, 41, 52, 61, 79, 81, 91, 92, 114, 120, 122, 125, 128, 131, 133, 133, 137, 142, 142, 143, 150, 238, 242, 245, 256, 273, 274], "ζ = 1": [14, 18, 21, 22, 26, 27, 29, 30, 32, 36, 44, 49, 60, 70, 87, 87, 100, 114, 115, 118, 128, 128, 129, 130, 137, 138, 141, 144, 144, 150, 238, 244, 250, 252, 273, 273]}, "(0, 0, ζ)": {"ζ = 0": [0, 0, 0, 17, 20, 24, 28, 30, 34, 36, 38, 40, 49, 86, 86, 90, 95, 114, 115, 119, 120, 127, 129, 130, 132, 137, 140, 142, 146, 146, 236, 239, 243, 249, 273, 273], "ζ = 1/4*": [12, 12, 19, 19, 21, 24, 27, 34, 34, 36, 37, 38, 49, 88, 88, 88, 99, 110, 121, 121, 122, 125, 129, 131, 131, 136, 139, 142, 146, 148, 236, 239, 246, 250, 273, 275], "ζ = 1/2": [16, 16, 19, 19, 21, 21, 27, 27, 37, 37, 38, 38, 74, 74, 91, 91, 106, 106, 122, 122, 123, 123, 129, 129, 135, 135, 140, 140, 147, 147, 237, 237, 249, 249, 275, 275]}}, "density_of_states": {"bin_width_cm-1": 20, "percent_of_modes": [5, 24, 5, 3, 10, 5, 21, 11, 0, 0, 0, 4, 7, 6]}, "mean_frequency_cm-1": 111, "mean_frequency_by_element_cm-1": {"Hg": 58, "Cd": 94, "Te": 109, "S": 237}, "debye_temperature_of_the_mean_frequency_K": 213, "widest_gap_cm-1": 85, "branch_groups": [{"branches": 30, "range_cm-1": [0, 151], "kinetic_energy_percent": {"Te": 40, "Hg": 40, "Cd": 19}}, {"branches": 4, "range_cm-1": [236, 257], "kinetic_energy_percent": {"S": 92}}, {"branches": 2, "range_cm-1": [273, 276], "kinetic_energy_percent": {"S": 89, "Cd": 10}}], "zero_point_energy_meV_per_atom": 20.6, "vibrational_free_energy_meV_per_atom": {"50 K": 18, "100 K": 8, "200 K": -26, "298 K": -71, "600 K": -253, "1000 K": -555}, "vibrational_entropy_J_per_K_mol_atoms": {"50 K": 12.9, "100 K": 24.3, "200 K": 39.3, "298 K": 48.8, "600 K": 65.9, "1000 K": 78.5}, "isochoric_heat_capacity_J_per_K_mol_atoms": {"50 K": 13.3, "100 K": 19.5, "200 K": 23.2, "298 K": 24.1, "600 K": 24.7, "1000 K": 24.9}, "isochoric_specific_heat_at_298_K_J_per_g_K": 0.181, "mean_on_site_force_constant_N_per_m": {"Hg": 63, "Cd": 82, "Te": 105, "S": 112}, "rms_displacement_along_one_axis_at_298_K_Å": {"Hg": 0.201, "Cd": 0.158, "Te": 0.151, "S": 0.134}, "rms_displacement_along_one_axis_at_0_K_Å": {"Hg": 0.049, "Cd": 0.049, "Te": 0.043, "S": 0.054}, "rms_displacement_by_axis_at_298_K_Å": {"Hg": {"a": 0.188, "b": 0.206, "c": 0.207}, "Cd": {"a": 0.171, "b": 0.154, "c": 0.148}, "Te": {"a": 0.147, "b": 0.153, "c": 0.152}, "S": {"a": 0.142, "b": 0.132, "c": 0.127}}}, "structure": {"cell": {"a": 13.361, "b": 7.68, "c": 7.307}, "sites": [["Hg", "8b", 0.1575, 0.1805, 0], ["Cd", "4a", 0, 0.3595, 0.4562], ["Te", "8b", 0.1608, 0.1709, 0.6125], ["S", "4a", 0, 0.3436, 0.1097]], "relaxed_in": "r²SCAN+rVV10", "starting_structure": "a calculated one from the Alexandria database"}, "ground_state": {"method": "r²SCAN+rVV10", "program": "dft", "energy_above_hull_meV_per_atom": 56, "magnetic_order": "none"}, "notes_on_the_results": {"notes": ["For the interpolation, each force constant is shared among its pair's periodic images, with weights that fall as the seventh power of their distance, and the shares are then adjusted to meet Born and Huang's conditions of rotational invariance and zero stress. That leaves the modes at the superlattice's own wavevectors as they were calculated.", "With so small a gap the electrons are smeared by 0.15 eV, as a metal's are, which can put some of them across it.", "The zone's boundary is listed only where a wave doubles the cell. The softest mode there has 77% of its kinetic energy on Hg and 21% on Te. Hg moves furthest.", "The dispersion's lines are in the reciprocal axes of the conventional cell, and run from Γ up to the wave that doubles the primitive cell. A point with * is interpolated, which is least sure for the lowest branches, and can make a real mode imaginary, or an imaginary one real. Without the LO–TO splitting, its longitudinal modes may be too low at ζ = 0, and any interpolated point is less sure.", "The remaining notes are on the crystal's structure and ground state.", "In r²SCAN+rVV10, a gap as narrow as this crystal's is often half the real one, or less."]}, "run_times": {"this_property": ["r²SCAN+rVV10 single point, 108 runs: from 18 s (12 atoms, 256 k-points) to 8.7 min (24 atoms, 360 k-points) on 16 vCPUs, summing to 5.3 h.", "phonopy, phonon spectrum and thermal properties from given force constants (12 atoms): 2 s on 4 vCPUs (Intel Xeon).", "phonopy, phonon spectrum and thermal properties from given force constants (12 atoms): 2 s on 1 vCPU (Intel Xeon).", "phonopy, phonon density of states from given force constants (12 atoms): 1 s on 1 vCPU (Intel Xeon).", "phonopy, phonon dispersion from given force constants (12 atoms): 1 s on 1 vCPU (Intel Xeon).", "Together these used 85 vCPU-hours."]}}